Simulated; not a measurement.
{"material": "amorphous SiO₂/largely crystalline HfO₂ with an oxide layer of 75% Pb and 25% Cs", "family": "dipole layers between amorphous silica and largely crystalline hafnia", "design": {"dopant": "Cs", "codopant": "Pb", "share": 75}, "added_cations_1e14_per_cm2": {"Cs": 1.81, "Pb": 5.44}, "method": "Learned potentials made this structure. NEP89 quenched the two films, and PET-MAD relaxed them, and then, with every mass set to 25 u, melted the middle of the stack at 5000 K, held it at 3200 K for 4.5 ps, cooled it to 1400 K in 9 ps and then to 100 K, and relaxed it. r²SCAN at 500 eV (PAW, Γ point, dipole correction) then relaxed it for up to 12 steps, towards 0.12 eV/Å. Atoms tagged 0 stayed where the potentials put them, and those tagged 2 moved as one body. The undoped stacks' and crystalline oxides' values were calculated beforehand in the DFT code, with the same PAW files. A threshold shift is the vacuum step of a blank, which is the same stack with a layer of HfO₂, less this stack's.", "check_against_measurements": "This method missed its check: for six elements, differences between mean shifts were 0.32 V off, where 0.25 was allowed and predicting no change gives 0.44. That supports a large change's direction, and not its size. The other quantities are unchecked. No measured shift was compared for Cs. No measured shift was compared for Pb.", "limits": "There is no silicon channel, gate metal or fixed charge, and the layer was put at the interface by hand. The potentials have no explicit long-range electrostatics. PET-MAD's energies favour large dipoles more than r²SCAN's do, so it probably exaggerates differences between layers. The slab's free faces can set its gap. The melt's height is fixed by an assumed volume for each oxide, which the added thickness mostly repeats.", "note": "This is one small glass. Its step scatters from glass to glass by 0.6 to 1.2 V, depending on the layer, so only the mean of many is a prediction. A state's shares are as the DFT code divides it among the atoms, and another division would give other shares.", "zero_of_the_shifts": "The blank only adds HfO₂ to HfO₂, which should shift nothing, yet its vacuum step lies 0.26 ± 0.05 V from that of the stack with no layer, for an unknown cause. So the zero of these shifts is unsure by about that much, and those from the blank were mostly more negative than the measured ones.", "threshold_shift_of_all_cells_V": {"mean": -1.32, "standard_error": 0.08, "cells": 127, "mean_from_the_stack_with_no_layer": -1.052}, "r2SCAN": {"vacuum_step_hafnia_less_silica_eV": 0.451, "slab_gap_eV": 2.553, "highest_filled_state_shares": {"O": 0.71, "Si": 0.0, "Hf": 0.03, "Pb": 0.26, "Cs": 0.01}, "lowest_empty_state_shares": {"O": 0.3, "Si": 0.01, "Hf": 0.03, "Pb": 0.66, "Cs": 0.01}, "threshold_shift_V": -1.912, "largest_force_left_eV_per_angstrom": 0.119, "dopants": {"Cs": {"effective_coordination_number": 6.34, "oxygen_bond_angstrom": 3.033, "share_of_its_oxygens_on_Si": 0.73, "share_of_its_oxygens_on_Hf": 0.27}, "Pb": {"effective_coordination_number": 3.01, "oxygen_bond_angstrom": 2.256, "share_of_its_oxygens_on_Si": 0.21, "share_of_its_oxygens_on_Hf": 0.71}}, "Si_O_Si_bridges": 46, "oxygens_on_one_Si": 4, "O_O_bonds": 0}, "structure_from_the_learned_potentials": {"cell_angstrom": [10.5, 10.5, 30.0], "elements": "O Si O O O O O O O O O O O Si Si Si O O Si Si O O O O Si Si O Si Si O Si O Si O O O O Si O Si Si O O O Si O O O O O Si O O O O O O O Si O Si O Si O O Si Si Si Si O O O Hf O O Hf Hf O O O O O O O O O O O O Hf O O O Hf O Hf O O O O O O Hf O Hf O O Hf Hf Hf O O Hf O O O Hf Hf O O O O Hf O Hf Hf O Hf O Hf O Hf O O Hf Hf O O O Hf O O O Hf Pb O Pb Cs Pb Cs Pb O Pb Pb O O O O O", "tags": "011001110001000011001101111100011001001110000010100101100001111000110011111211222221112122211112112122211122112122221122112121221122211222111212111111111111111", "positions_angstrom": [[9.02, 7.674, 6.158], [9.205, 9.02, 12.032], [3.15, 7.637, 10.848], [6.569, 7.898, 8.768], [5.704, 0.952, 7.81], [1.99, 1.202, 12.389], [6.971, 6.658, 12.836], [2.574, 1.636, 9.903], [7.184, 9.766, 6.22], [5.627, 4.313, 5.592], [6.888, 3.154, 7.477], [9.758, 2.754, 12.452], [9.786, 10.264, 6.118], [10.114, 6.482, 6.496], [3.222, 9.884, 6.438], [6.782, 3.162, 5.849], [9.776, 7.785, 12.91], [0.015, 9.999, 11.931], [4.653, 4.762, 6.858], [9.652, 3.538, 6.133], [5.684, 6.307, 10.528], [0.638, 7.195, 10.645], [3.261, 10.345, 7.99], [5.805, 2.603, 9.868], [5.723, 7.106, 11.978], [1.914, 7.843, 9.83], [1.739, 9.472, 9.782], [0.349, 6.771, 12.209], [9.175, 4.836, 8.755], [6.327, 1.685, 5.358], [5.993, 0.391, 6.286], [6.964, 10.166, 10.051], [1.298, 10.341, 12.928], [0.166, 2.249, 5.991], [3.303, 5.57, 6.433], [10.225, 5.315, 12.4], [5.41, 5.811, 7.824], [2.508, 6.942, 6.85], [5.802, 0.966, 11.973], [5.548, 2.537, 11.503], [7.697, 8.86, 9.42], [2.224, 7.022, 8.443], [3.272, 8.268, 6.358], [9.987, 6.098, 8.088], [8.67, 9.215, 6.649], [1.891, 0.118, 5.817], [8.644, 8.346, 10.641], [4.352, 3.371, 7.694], [7.944, 9.934, 12.538], [10.084, 5.055, 5.686], [0.534, 0.724, 6.521], [9.778, 4.265, 10.132], [1.067, 7.062, 6.139], [0.772, 0.111, 14.419], [6.453, 3.553, 12.269], [8.748, 9.251, 8.27], [8.274, 3.358, 5.277], [9.363, 3.619, 7.716], [5.638, 2.512, 8.283], [3.97, 2.828, 11.761], [6.557, 10.098, 11.643], [4.366, 7.02, 12.947], [10.424, 3.902, 11.615], [4.597, 10.316, 5.718], [0.81, 0.624, 8.15], [6.348, 6.304, 9.024], [2.502, 2.339, 11.384], [2.979, 7.7, 12.465], [2.168, 0.381, 9.04], [7.698, 5.417, 9.019], [5.71, 8.745, 11.761], [1.51, 3.606, 11.309], [0.259, 7.447, 19.559], [9.178, 8.784, 19.06], [7.298, 8.8, 20.974], [1.987, 0.712, 24.29], [1.973, 10.144, 20.564], [9.083, 3.42, 19.076], [3.736, 7.11, 24.722], [3.736, 9.917, 24.663], [7.235, 9.919, 24.67], [7.238, 1.861, 24.721], [3.737, 4.668, 24.668], [7.172, 0.846, 20.833], [7.268, 3.541, 20.953], [2.087, 3.514, 19.059], [8.977, 4.715, 22.714], [1.901, 8.776, 19.015], [8.986, 7.436, 22.907], [8.986, 0.714, 24.293], [5.485, 9.963, 22.709], [4.052, 7.264, 17.208], [1.818, 6.267, 19.014], [5.461, 10.125, 20.58], [0.271, 8.819, 21.087], [1.987, 5.962, 24.295], [0.216, 6.072, 20.99], [3.846, 6.028, 20.505], [8.976, 9.963, 22.709], [6.612, 5.642, 15.785], [7.235, 4.67, 24.676], [5.486, 4.714, 22.714], [5.488, 0.713, 24.294], [0.113, 0.804, 20.397], [5.609, 4.979, 20.585], [3.626, 8.802, 20.997], [3.737, 1.858, 24.72], [0.238, 3.299, 23.195], [0.423, 2.3, 18.991], [1.988, 4.897, 20.576], [1.984, 4.71, 22.712], [5.312, 3.49, 19.241], [3.739, 8.548, 23.192], [1.988, 2.184, 22.903], [5.487, 7.435, 22.909], [1.984, 9.959, 22.707], [3.611, 7.52, 19.108], [9.029, 4.841, 20.602], [0.235, 9.918, 24.66], [0.238, 7.11, 24.72], [3.728, 0.8, 21.019], [7.036, 3.203, 17.328], [0.237, 8.547, 23.191], [3.651, 3.568, 21.139], [7.237, 3.304, 23.198], [8.866, 10.252, 20.543], [7.238, 7.112, 24.723], [3.738, 3.299, 23.194], [0.296, 3.555, 20.994], [7.111, 2.282, 19.19], [0.239, 1.859, 24.72], [8.986, 5.964, 24.298], [5.489, 2.186, 22.909], [5.987, 5.956, 18.755], [7.25, 7.496, 19.277], [5.488, 5.963, 24.299], [8.987, 2.187, 22.907], [0.236, 4.668, 24.666], [9.086, 6.215, 18.957], [3.725, 2.208, 19.623], [7.329, 6.094, 20.87], [1.987, 7.433, 22.905], [8.412, 0.743, 18.66], [7.236, 8.553, 23.195], [9.896, 1.772, 14.96], [2.505, 9.202, 12.93], [5.085, 4.618, 17.044], [2.866, 10.249, 16.455], [5.759, 7.709, 15.768], [9.098, 1.475, 9.856], [7.635, 4.766, 13.665], [0.234, 2.054, 17.037], [8.616, 4.676, 17.012], [8.801, 9.748, 17.063], [1.765, 6.761, 12.983], [2.183, 1.001, 18.984], [5.442, 8.598, 19.238], [7.356, 8.142, 17.291], [5.343, 1.005, 18.998]]}, "structure_after_r2SCAN": {"cell_angstrom": [10.5, 10.5, 30.0], "elements": "O Si O O O O O O O O O O O Si Si Si O O Si Si O O O O Si Si O Si Si O Si O Si O O O O Si O Si Si O O O Si O O O O O Si O O O O O O O Si O Si O Si O O Si Si Si Si O O O Hf O O Hf Hf O O O O O O O O O O O O Hf O O O Hf O Hf O O O O O O Hf O Hf O O Hf Hf Hf O O Hf O O O Hf Hf O O O O Hf O Hf Hf O Hf O Hf O Hf O O Hf Hf O O O Hf O O O Hf Pb O Pb Cs Pb Cs Pb O Pb Pb O O O O O", "tags": "011001110001000011001101111100011001001110000010100101100001111000110011111211222221112122211112112122211122112122221122112121221122211222111212111111111111111", "positions_angstrom": [[9.02, 7.674, 6.158], [9.23, 8.978, 12.006], [3.178, 7.596, 10.809], [6.569, 7.898, 8.768], [5.704, 0.952, 7.81], [1.964, 1.186, 12.365], [7.03, 6.626, 12.8], [2.583, 1.634, 9.889], [7.184, 9.766, 6.22], [5.627, 4.313, 5.592], [6.888, 3.154, 7.477], [9.745, 2.709, 12.344], [9.786, 10.264, 6.118], [10.114, 6.482, 6.496], [3.222, 9.884, 6.438], [6.782, 3.162, 5.849], [9.785, 7.741, 12.886], [0.048, 9.938, 11.872], [4.653, 4.762, 6.858], [9.652, 3.538, 6.133], [5.69, 6.286, 10.515], [0.662, 7.181, 10.645], [3.261, 10.345, 7.99], [5.81, 2.593, 9.865], [5.77, 7.072, 11.973], [1.926, 7.838, 9.831], [1.756, 9.463, 9.768], [0.388, 6.746, 12.208], [9.175, 4.836, 8.755], [6.327, 1.685, 5.358], [5.993, 0.391, 6.286], [6.977, 10.153, 10.045], [1.327, 10.29, 12.878], [0.166, 2.249, 5.991], [3.303, 5.57, 6.433], [10.304, 5.28, 12.4], [5.41, 5.811, 7.824], [2.508, 6.942, 6.85], [5.824, 0.941, 11.966], [5.557, 2.515, 11.508], [7.704, 8.847, 9.422], [2.224, 7.022, 8.443], [3.272, 8.268, 6.358], [9.987, 6.098, 8.088], [8.67, 9.215, 6.649], [1.891, 0.118, 5.817], [8.656, 8.308, 10.618], [4.352, 3.371, 7.694], [7.978, 9.904, 12.511], [10.084, 5.055, 5.686], [0.534, 0.724, 6.521], [9.803, 4.282, 10.115], [1.067, 7.062, 6.139], [0.804, -0.059, 14.373], [6.437, 3.538, 12.28], [8.748, 9.251, 8.27], [8.274, 3.358, 5.277], [9.363, 3.619, 7.716], [5.638, 2.512, 8.283], [3.978, 2.784, 11.762], [6.577, 10.071, 11.64], [4.398, 6.976, 12.9], [10.448, 3.88, 11.593], [4.597, 10.316, 5.718], [0.81, 0.624, 8.15], [6.348, 6.304, 9.024], [2.504, 2.323, 11.379], [3.03, 7.684, 12.426], [2.168, 0.381, 9.04], [7.698, 5.417, 9.019], [5.741, 8.714, 11.749], [1.536, 3.599, 11.288], [0.316, 6.968, 19.386], [9.248, 8.309, 18.887], [7.359, 8.316, 20.786], [2.047, 0.214, 24.111], [2.026, 9.655, 20.393], [9.136, 2.972, 18.92], [3.796, 6.612, 24.543], [3.796, 9.419, 24.484], [7.295, 9.421, 24.491], [7.298, 1.363, 24.542], [3.797, 4.17, 24.489], [7.232, 0.368, 20.663], [7.323, 3.053, 20.774], [2.16, 3.047, 18.901], [9.037, 4.217, 22.535], [1.945, 8.305, 18.832], [9.045, 6.938, 22.727], [9.046, 0.216, 24.114], [5.545, 9.465, 22.53], [4.062, 6.857, 17.029], [1.882, 5.79, 18.85], [5.52, 9.642, 20.406], [0.336, 8.326, 20.908], [2.047, 5.464, 24.116], [0.269, 5.583, 20.805], [3.908, 5.548, 20.332], [9.036, 9.465, 22.529], [6.598, 5.29, 15.574], [7.294, 4.172, 24.497], [5.546, 4.216, 22.534], [5.548, 0.215, 24.115], [0.165, 0.32, 20.266], [5.652, 4.48, 20.414], [3.679, 8.312, 20.804], [3.796, 1.36, 24.541], [0.297, 2.801, 23.015], [0.49, 1.844, 18.917], [2.064, 4.427, 20.405], [2.044, 4.212, 22.533], [5.377, 2.999, 19.057], [3.798, 8.05, 23.012], [2.047, 1.686, 22.724], [5.547, 6.937, 22.73], [2.044, 9.461, 22.528], [3.652, 7.046, 18.943], [9.071, 4.382, 20.448], [0.294, 9.42, 24.481], [0.297, 6.612, 24.541], [3.789, 0.314, 20.835], [7.131, 2.764, 17.154], [0.297, 8.049, 23.011], [3.729, 3.085, 20.954], [7.297, 2.806, 23.018], [8.923, 9.759, 20.385], [7.298, 6.614, 24.544], [3.797, 2.801, 23.015], [0.36, 3.059, 20.8], [7.162, 1.795, 19.037], [0.298, 1.361, 24.54], [9.045, 5.466, 24.118], [5.549, 1.688, 22.729], [6.02, 5.473, 18.569], [7.28, 7.012, 19.1], [5.548, 5.465, 24.119], [9.047, 1.689, 22.727], [0.295, 4.17, 24.486], [9.13, 5.737, 18.777], [3.788, 1.72, 19.448], [7.369, 5.609, 20.691], [2.046, 6.935, 22.726], [8.491, 0.282, 18.499], [7.296, 8.055, 23.015], [9.827, 1.476, 15.001], [2.584, 9.208, 12.826], [5.204, 4.111, 16.847], [2.902, 9.784, 16.308], [5.766, 7.359, 15.67], [9.078, 1.485, 9.876], [7.728, 4.712, 13.644], [0.248, 1.723, 16.932], [8.784, 4.197, 16.939], [8.855, 9.282, 16.912], [1.801, 6.785, 12.983], [2.216, 0.531, 18.823], [5.495, 8.123, 19.062], [7.424, 7.671, 17.141], [5.414, 0.518, 18.815]]}, "run_times": ["melt and quench of 2 cells with the learned potential PET-MAD, 64 runs (159 atoms): 3,173 to 6,071 s each on 4 vCPUs (AMD EPYC).", "r²SCAN relaxation, 127 runs (159 atoms): 117 to 1,198 s each on 16 vCPUs (AMD EPYC, Intel Xeon).", "HSE06 single point, 4 runs (159 atoms): 474 to 796 s each on 16 vCPUs (AMD EPYC, Intel Xeon)."]}